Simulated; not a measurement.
{"formula": "CsK2SrCl5", "space_group": "Immm", "property": "relaxed structure and formation energy", "method": {"name": "r²SCAN+rVV10", "program": "dft"}, "notes": ["A learned potential took the relaxation's first steps, and DFT finished it. No distortion of lower symmetry was looked for, except any that an order of spins or orbitals brings, so the crystal may be unstable against one.", "The hull is built from a list of measured and predicted phases of these elements, in the same method. Most of those were relaxed by a learned potential and then loosely by DFT, which in a few left the potential's cell as it was.", "A label such as Cl1 counts that element's sites, in the structure's order.", "The formation energy is relative to bcc Cs, bcc K, fcc Sr (ferromagnetic in r²SCAN+rVV10, unlike the real metal; the moments lower that metal by about 8 meV per Sr atom) and Cl₂ molecules.", "Our list of phases has no other structure of this formula, so none was compared.", "The gap of a halide in r²SCAN+rVV10 is typically 25 to 35% too narrow, by our tests."], "values": {"formation_energy_eV_per_atom": -2.45, "energy_above_hull_meV_per_atom": 74, "cohesive_energy_eV_per_atom": 3.69, "band_gap_eV": 5.14, "gap_is_direct": false, "least_direct_gap_eV": 5.17, "density_g_per_cm3": 2.51, "volume_Å3_per_atom": 34.99, "magnetic_order": "none", "dimensions_of_bonding": 3, "is_polar": false, "nearest_neighbours_Å": {"Sr–Cl": 2.72, "K–Cl": 3.03, "Cs–Cl": 3.82}, "neighbours": {"Cs": "10 Cl (2 at 3.82 and 8 at 3.92 Å)", "K": "7 Cl (2 at 3.03, 1 at 3.14 and 4 at 3.48 Å)", "Sr": "6 Cl (2 at 2.72 and 4 at 2.83 Å) [SrCl₆ octahedron, angles 85 to 95°]", "Cl1": "2 Sr at 2.72 Å (180° apart), 2 K at 3.14 Å and 2 Cs at 3.82 Å", "Cl2": "1 Sr at 2.83 Å, 3 K (1 at 3.03 and 2 at 3.48 Å) and 2 Cs at 3.92 Å"}, "lowest_mixture_of_other_formulas": [{"formula": "KCl", "space_group": "Fm-3m", "share_of_atoms": 0.444, "formation_energy_eV_per_atom": -2.288, "structure_is_from": "the Materials Project"}, {"formula": "CsSr2Cl5", "space_group": "P2_1/c", "share_of_atoms": 0.444, "formation_energy_eV_per_atom": -2.806, "structure_is_by_analogy": true}, {"formula": "CsCl", "space_group": "Pm-3m", "share_of_atoms": 0.111, "formation_energy_eV_per_atom": -2.341, "structure_is_from": "the Materials Project"}], "energy_above_that_mixture_meV_per_atom": 74}, "structure": {"cell": {"a": 5.435, "b": 7.639, "c": 15.17}, "sites": [["Cs", "2a", 0, 0, 0], ["K", "4j", 0.5, 0, 0.2931], ["Sr", "2c", 0.5, 0.5, 0], ["Cl", "2d", 0.5, 0, 0.5], ["Cl", "8l", 0, 0.2504, 0.3622]], "relaxed_in": "r²SCAN+rVV10", "before_relaxation": {"source": "a calculated one from the Alexandria database", "space_group": "Immm", "cell": {"a": 5.548, "b": 7.877, "c": 15.408}, "sites": [["Cs", "2a", 0, 0, 0], ["K", "4j", 0.5, 0, 0.2903], ["Sr", "2c", 0.5, 0.5, 0], ["Cl", "2d", 0.5, 0, 0.5], ["Cl", "8l", 0, 0.2474, 0.3631]]}}, "notes_on_the_results": {"notes": ["Through its 6 Cl, Sr shares corners with 2 Sr (Sr–Cl–Sr 180°). That count leaves out Cs and K.", "No moments survive from a start with parallel spins.", "The band gap is indirect, from the zone-boundary point k = (0, 0, 1) to Γ. The least direct gap lies at Γ. Here k is in the reciprocal axes of the conventional cell."], "on_the_method": {"known_error": "On compounds with a large volume per atom in our tests, it missed measured formation enthalpies by 0.06 eV per atom and volumes by 1.7% on average. Its competing phases and elements may have used any of our builds. Put on one zero, their energies agreed within 0.13 meV per atom in nine of ten, but about one magnetic run in fifty ended in another state."}}, "run_times": {"relaxation_and_ground_state": ["The learned potential PET-MAD, first guess at the structure, which DFT may not use (9 atoms): 13 s on 4 vCPUs (AMD EPYC).", "r²SCAN+rVV10 single point, 2 runs (9 atoms): 10 s (135 k-points) and 15 s (36 k-points, spin-polarised) on 4 vCPUs.", "r²SCAN+rVV10 relaxation (9 atoms, 36 k-points, 6 steps): 13 s on 4 vCPUs (AMD EPYC).", "r²SCAN+rVV10 single point with band energies, 2 runs (9 atoms, 36 k-points): 12 s (bands at 48 k-points) and 15 s (bands at 17 k-points) on 4 vCPUs.", "Together these used 5.2 vCPU-minutes."]}}